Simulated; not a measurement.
{"formula": "CsLaMnS3", "space_group": "Cmcm", "property": "refractive index and optical absorption", "method": {"name": "r²SCAN+rVV10 by independent particles, moved to HSE06's gap, without excitons, local fields, phonons or spin–orbit coupling", "program": "dft", "known_error": "We have no test on magnets, and in our tests on 54 other crystals with direct gaps over 1.2 eV, it missed the refractive index measured below the gap by 3% on average."}, "notes": ["In a magnet one shift for all transitions is crude, and those within an ion's own shell, which colour many such crystals, are missing. r²SCAN+rVV10 misplaces the f levels of La, so the transitions from or to them are unreliable.", "The onsets share the error of HSE06's gap. In our tests on eight chalcogenides of divalent manganese, HSE06 missed the measured gap by 0.3 eV on average, and was about 1 eV too narrow in the one oxide.", "The remaining notes are on the crystal's structure and ground state.", "Without a U, the gap in r²SCAN+rVV10 of a compound with moments on an open d shell can be several times too narrow.", "r²SCAN+rVV10 can choose the wrong magnetic order, or give one to a crystal that really has none."], "values": {"refractive_index_at_long_wavelengths": 2.12, "electronic_permittivity": 4.49, "refractive_index_at_589_nm": 2.21, "refractive_index_at_589_nm_by_polarisation": {"along a": 2.27, "along b": 2.09, "along c": 2.28}, "birefringence_at_long_wavelengths": 0.152, "birefringence_at_589_nm": 0.193, "abbe_number": 15, "onset_of_direct_absorption_at_1_per_μm_eV": 3.31, "onset_above_band_gap_eV": 0.24, "onset_of_direct_absorption_at_10_per_μm_eV": 3.75, "direct_absorption_at_589_nm_per_μm": 0, "efficiency_of_an_ideal_solar_cell_0.5_μm_thick_by_direct_absorption_percent": 2.1}, "structure": {"cell": {"a": 4.226, "b": 15.056, "c": 11.248}, "sites": [["Cs", "4c", 0, 0.2614, 0.25], ["La", "4a", 0, 0, 0], ["Mn", "4c", 0, 0.5389, 0.25], ["S", "4c", 0, 0.9523, 0.25], ["S", "8f", 0, 0.3807, 0.5698]], "relaxed_in": "r²SCAN+rVV10", "starting_structure": "a calculated one from the Open Quantum Materials Database"}, "ground_state": {"method": "r²SCAN+rVV10", "program": "dft", "energy_above_hull_meV_per_atom": 33, "magnetic_order": "antiferromagnetic"}, "notes_on_the_results": {"notes": ["Every transition is moved up by 1.02 eV, which makes the least direct gap 3.10 eV, as in HSE06. The band gap in HSE06 is 3.07 eV, and without phonons nothing is absorbed between the two.", "The transition across r²SCAN+rVV10's least direct gap is forbidden or nearly so: its Kane energy 2|p|²/m is under 0.01 eV. The first transition at that point whose mean Kane energy is 1 eV or more lies 1.80 eV higher.", "Some polarisation reaches 1 per μm at 3.29 eV, and at 3.52 eV all of them do, a spread of 0.23 eV. By axis, it is first reached at 3.30 eV along a, 3.47 eV along b and 3.29 eV along c.", "Up to 10 eV, the mean ε₂, smoothed by 0.1 eV, has peaks of 2.7 at 3.9 eV, 5.0 at 5.4 eV, 4.7 at 6.0 eV and 6.5 at 7.9 eV.", "Sunlight (AM1.5G) offers 1.5 mA/cm² above the band gap of 3.07 eV, of which a film 500 nm thick on a mirror, with no reflection at its front, absorbs 0.8. With only the radiative loss of a perfect absorber with that gap, a film's efficiency would be 2.1%."]}, "run_times": {"this_property": ["HSE06 single point with band energies (24 atoms, 12 k-points, bands at 8 k-points, spin-polarised): 48 s on 32 vCPUs (AMD EPYC).", "r²SCAN+rVV10 single point with independent-particle optics (24 atoms, 60 k-points, 299 bands, k·p interpolation between the k-points, spin-polarised): 13 min on 16 vCPUs (AMD EPYC).", "r²SCAN+rVV10 single point with independent-particle optics (24 atoms, 60 k-points, 1 k-point for the optics, 113 empty bands, spin-polarised): 70 s on 16 vCPUs (Intel Xeon).", "Together these used 4.1 vCPU-hours."]}}